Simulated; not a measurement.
{"formula": "KCd2MnBr8", "space_group": "P-1", "property": "band gap", "method": {"name": "HSE06, without phonons or spin–orbit coupling", "program": "dft", "known_error": "We have no test on such magnets, and in our tests on 44 magnetic insulators of 3d metals HSE06 missed the measured gap by 0.7 eV on average."}, "notes": ["The least direct gap is taken within one spin.", "HSE06's band edges were sought on its k-mesh, at points where the ground state's bands lie at or near their edges, and where its own levels pointed to a narrower gap. So a place that symmetry doesn't fix is usually taken from those bands, and is only rough.", "HSE06 can hold up moments and open a false gap in a compound that is really a metal, as many with one d electron or a mixed valence are.", "Coordinates of k are in the reciprocal axes of the conventional cell.", "The remaining notes are on the crystal's structure and ground state.", "r²SCAN+U+rVV10 can choose the wrong magnetic order, or give one to a crystal that really has none."], "caution": "The crystal's structure or ground state is in some doubt; see the notes after the results.", "structure": {"cell": {"a": 6.593, "b": 6.544, "c": 9.159, "alpha": 81.62, "beta": 87.66, "gamma": 70.92}, "sites": [["K", "1a", 0, 0, 0], ["Cd", "2i", 0.3798, 0.362, 0.283], ["Mn", "1b", 0, 0, 0.5], ["Br", "2i", 0.1854, 0.7201, 0.7122], ["Br", "2i", 0.2401, 0.2169, 0.5373], ["Br", "2i", 0.2797, 0.7823, 0.3017], ["Br", "2i", 0.3173, 0.3002, 0.025]], "relaxed_in": "r²SCAN+U+rVV10 (U = 1.7 eV on Mn)", "starting_structure": "a calculated one from the Alexandria database"}, "values": {"band_gap_eV": 0.88, "gap_type": "indirect", "valence_top_at": "zone-boundary point k = (0, 0, 0.5)", "conduction_bottom_at": "near k = (0.34, 0.27, 0.01)", "least_direct_gap_eV": 0.97, "least_direct_gap_at": "near k = (0.21, 0.1, −0.24)", "sizes_of_the_largest_moments_within_atomic_spheres_μB": {"Mn": 4.04}}, "ground_state": {"method": "r²SCAN+U+rVV10", "program": "dft", "energy_above_hull_meV_per_atom": 107, "band_gap_eV": 0.27, "magnetic_order": "ferromagnetic", "kind_of_order_is_decided_in_this_method": false}, "notes_on_the_results": {"notes": ["Both edges belong to the majority spin.", "The remaining notes are on the crystal's structure and ground state.", "The magnetic order is undecided, since the lowest states are too close to rank with confidence.", "The gap depends on the order: in r²SCAN+U+rVV10 and on the same k-points, another state, with opposed spins and no net moment, has a gap that is 0.09 eV wider."]}, "run_times": {"this_property": ["HSE06 single point with band energies, 4 runs (12 atoms, 24 k-points, spin-polarised): from 48 s (bands at 8 k-points) to 62 s (bands at 15 k-points) on 16 vCPUs (Intel Xeon), summing to 3.7 min.", "PBEsol+U single point, 2 runs (12 atoms, 8 k-points, spin-polarised): 14 to 15 s each on 4 vCPUs (Intel Xeon).", "PBEsol+U search for the lowest filling of the orbitals (12 atoms, 8 k-points, spin-polarised, light settings): 15 s on 4 vCPUs (Intel Xeon).", "Together these used 62 vCPU-minutes."]}}